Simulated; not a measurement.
{"formula": "LaOCl", "space_group": "P4/nmm", "property": "relaxed structure and ground state", "method": {"name": "MS2", "program": "VASP 6.6.1", "in_general": "The crystal is relaxed with density functional theory in VASP, a plane-wave PAW code, using MS2, a meta-GGA functional, with spin. DFT starts from a learned potential's guess (PET-MAD or PET-OMat) where that lies near the starting structure, and from the starting structure too where the guess goes far. A few collinear magnetic orders are tried wherever a moment survives, and the relaxation keeps the starting symmetry unless such an order lowers it. All this is at 0 K, for perfectly ordered crystals, without zero-point energy, spin–orbit coupling, a Hubbard U or long-range dispersion forces. VASP gives the energies, forces and stresses, and our own optimiser moves the atoms and the cell, with the stress corrected for the finite cutoff. In our tests, runs on one structure settled in states up to 0.17 eV per atom apart, and volumes were up to 8% too small."}, "values": {"volume_Å3_per_atom": 19.33, "density_g_per_cm3": 5.45, "formation_energy_eV_per_atom": -3.317, "band_gap_eV": 4.52, "least_direct_gap_eV": 4.52, "magnetic_order": "none"}, "structure": {"origin_choice": 2, "cell": {"a": 4.099, "c": 6.902}, "sites": [["La", "2c", 0.25, 0.25, 0.1739], ["O", "2a", 0.75, 0.25, 0], ["Cl", "2c", 0.25, 0.25, 0.6314]], "relaxed_in": "MS2", "starting_structure": "a measured one from the Crystallography Open Database", "before_relaxation": {"space_group": "P4/nmm", "origin_choice": 2, "cell": {"a": 4.12, "c": 6.883}, "sites": [["La", "2c", 0.25, 0.25, 0.1756], ["O", "2a", 0.75, 0.25, 0], ["Cl", "2c", 0.25, 0.25, 0.6299]]}}, "measured": ["Measured at 293 K: a = 4.120 Å and c = 6.883 Å (Maslen et al., Acta Crystallographica B, 1996; COD 2101549). The relaxed volume is 0.7% smaller. In the measured cell, the relaxed fractional coordinates put every atom within 0.02 Å of its measured place."], "notes_on_the_results": {"notes": ["Relaxed LaOCl: space group P4/nmm, 6 atoms in the primitive cell, 19.33 Å³ per atom, 5.45 g/cm³", "Neighbours: La has 4 O at 2.38 Å and 5 Cl (1 at 3.16 and 4 at 3.20 Å) [1 more Cl at 3.74 Å]. O has 4 La at 2.38 Å. Cl has 5 La (1 at 3.16 and 4 at 3.20 Å). The shortest La–La distance is 3.76 Å.", "Formation energy: −3.317 eV per atom, from double hcp La (space group P6_3/mmc), O₂ molecules and Cl₂ molecules.", "Magnetism: no moments survive from a start with parallel spins.", "Band gap (MS2): 4.52 eV, direct, at Γ. The valence bands are as high at a point near k = (0.22, 0, 0.5), to within 0.01 eV. Here k is in the reciprocal axes of the conventional cell."]}, "run_times": {"this_calculation": ["VASP, MS2 single point, 2 runs (6 atoms): 45 s (150 k-points) and 2.1 min (75 k-points, spin-polarised, light settings) on 4 vCPUs (AMD EPYC).", "The learned potential PET-OMat, finite-difference Hessian to precondition DFT's relaxation (6 atoms): 9 s on 4 vCPUs (AMD EPYC).", "VASP, MS2 relaxation (6 atoms, 75 k-points, 3 steps): 74 s on 4 vCPUs (AMD EPYC).", "VASP, MS2 single point with band energies (6 atoms, 72 k-points, bands at 73 k-points): 2.3 min on 4 vCPUs (AMD EPYC).", "Together these used 26 vCPU-minutes."]}}